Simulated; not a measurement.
{"formula": "La2CuGaSe5", "space_group": "Cmc2_1", "property": "band gap under pressure", "method": {"name": "r²SCAN+rVV10, from cells of slightly less and more volume with the shape and atoms relaxed, at 0 K", "program": "dft", "known_error": "In our tests of r²SCAN on nine mostly stiff crystals without moments, the gap's dE/d ln V was on average 1.0 eV from the measured one and its dE/dP 7 meV per GPa, though a soft crystal's error per GPa can be many times that."}, "notes": ["The remaining notes are on the crystal's structure and ground state.", "r²SCAN+rVV10 puts Cu's and Ag's filled d levels too high, so such a compound's gap is typically 0.6 to 1.1 eV too narrow, and can close."], "caution": "Some of these results are doubtful; see the notes after them.", "structure": {"cell": {"a": 4.085, "b": 17.989, "c": 11.919}, "sites": [["La", "4a", 0, 0.1174, 0], ["La", "4a", 0, 0.1323, 0.3838], ["Cu", "4a", 0, 0.2457, 0.6018], ["Ga", "4a", 0, 0.4259, 0.2312], ["Se", "4a", 0, 0.0434, 0.6251], ["Se", "4a", 0, 0.2933, 0.0264], ["Se", "4a", 0, 0.3136, 0.3373], ["Se", "4a", 0, 0.3614, 0.6894], ["Se", "4a", 0, 0.4992, 0.903]], "relaxed_in": "r²SCAN+rVV10", "starting_structure": "a calculated one from the Alexandria database"}, "values": {"gap_slope_with_pressure_meV_per_GPa": -12.7, "gap_slope_with_log_volume_eV": 0.7, "least_direct_gap_slope_with_log_volume_eV": 0.7, "hydrostatic_bulk_modulus_GPa": 55.1}, "ground_state": {"method": "r²SCAN+rVV10", "program": "dft", "energy_above_hull_meV_per_atom": 43, "band_gap_eV": 0.88, "magnetic_order": "none"}, "notes_on_the_results": {"notes": ["With 2% less and more volume (steps of 0.02 in ln V), and the shape and atoms relaxed, the pressure changes by +1.16 and −1.05 GPa, which is a bulk modulus of 55.1 GPa. Each 1% of volume changes a by 0.20%, b by 0.44% and c by 0.36%.", "The r²SCAN+rVV10 gap changes by −15 meV when squeezed and by +13 meV when stretched, so dE/d ln V is 0.70 eV and dE/dP is −12.7 meV per GPa.", "The gap stays direct, so the least direct gap has nearly the same slope.", "A slope of under 1 eV in the volume is within the method's error, so even its sign is unsure."]}, "run_times": {"this_property": ["r²SCAN+rVV10 relaxation in a fixed cell, 6 runs (18 atoms, 120 k-points): from 65 s (4 steps) to 2.5 min (7 steps) on 16 vCPUs (Intel Xeon), summing to 11 min.", "r²SCAN+rVV10 single point with band energies, 3 runs (18 atoms, 81 k-points, bands at 54 k-points): 42 to 57 s each on 16 vCPUs (Intel Xeon), summing to 2.4 min.", "Together these used 3.5 vCPU-hours."]}}